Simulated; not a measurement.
{"material": "amorphous SiO₂/largely crystalline HfO₂ with an oxide layer of 50% Na and 50% Ti", "family": "dipole layers between amorphous silica and largely crystalline hafnia", "design": {"dopant": "Ti", "codopant": "Na", "share": 50}, "added_cations_1e14_per_cm2": {"Na": 3.63, "Ti": 3.63}, "method": "Learned potentials made this structure. NEP89 quenched the two films, and PET-MAD relaxed them, and then, with every mass set to 25 u, melted the middle of the stack at 5000 K, held it at 3200 K for 4.5 ps, cooled it to 1400 K in 9 ps and then to 100 K, and relaxed it. r²SCAN at 500 eV (PAW, Γ point, dipole correction) then relaxed it for up to 12 steps, towards 0.12 eV/Å. Atoms tagged 0 stayed where the potentials put them, and those tagged 2 moved as one body. The undoped stacks' and crystalline oxides' values were calculated beforehand in the DFT code, with the same PAW files. A threshold shift is the vacuum step of a blank, which is the same stack with a layer of HfO₂, less this stack's.", "check_against_measurements": "This method missed its check: for six elements, differences between mean shifts were 0.32 V off, where 0.25 was allowed and predicting no change gives 0.44. That supports a large change's direction, and not its size. The other quantities are unchecked. No measured shift was compared for Na. Measured with Ti alone, in other stacks: about +0.25 V for 1 nm of its oxide (Maeng et al., Applied Physics Letters 96, 082905, 2010).", "limits": "There is no silicon channel, gate metal or fixed charge, and the layer was put at the interface by hand. The potentials have no explicit long-range electrostatics. PET-MAD's energies favour large dipoles more than r²SCAN's do, so it probably exaggerates differences between layers. The slab's free faces can set its gap. The melt's height is fixed by an assumed volume for each oxide, which the added thickness mostly repeats.", "note": "This is one small glass. Its step scatters from glass to glass by 0.6 to 1.2 V, depending on the layer, so only the mean of many is a prediction. A state's shares are as the DFT code divides it among the atoms, and another division would give other shares.", "zero_of_the_shifts": "The blank only adds HfO₂ to HfO₂, which should shift nothing, yet its vacuum step lies 0.26 ± 0.05 V from that of the stack with no layer, for an unknown cause. So the zero of these shifts is unsure by about that much, and those from the blank were mostly more negative than the measured ones.", "threshold_shift_of_all_cells_V": {"mean": -0.97, "standard_error": 0.075, "cells": 127, "mean_from_the_stack_with_no_layer": -0.704}, "r2SCAN": {"vacuum_step_hafnia_less_silica_eV": 0.358, "slab_gap_eV": 2.92, "highest_filled_state_shares": {"Si": 0.0, "O": 0.93, "Hf": 0.06, "Ti": 0.0, "Na": 0.01}, "lowest_empty_state_shares": {"Si": 0.0, "O": 0.22, "Hf": 0.04, "Ti": 0.73, "Na": 0.0}, "threshold_shift_V": -0.979, "largest_force_left_eV_per_angstrom": 0.086, "dopants": {"Na": {"effective_coordination_number": 4.77, "oxygen_bond_angstrom": 2.383, "share_of_its_oxygens_on_Si": 0.7, "share_of_its_oxygens_on_Hf": 0.45}, "Ti": {"effective_coordination_number": 4.5, "oxygen_bond_angstrom": 1.874, "share_of_its_oxygens_on_Si": 0.41, "share_of_its_oxygens_on_Hf": 0.59}}, "Si_O_Si_bridges": 41, "oxygens_on_one_Si": 14, "O_O_bonds": 0}, "structure_from_the_learned_potentials": {"cell_angstrom": [10.5, 10.5, 29.0], "elements": "Si O O Si Si O O O O Si O O O Si O Si O Si O O O O Si O Si Si Si Si O O Si O O O Si Si Si Si O O O O Si O O O Si O O O O O O O O Si O O O O O O O O O Si O Si O Si O Si O O O Hf O O Hf O Hf Hf Hf O O Hf Hf O Hf O O O Hf O Hf O O O O O Hf Hf O O Hf O Hf O O O O O O Hf Hf O O Hf O O O O O Hf O Hf O O O Hf O Hf O O O Hf Hf O O Hf O O O O O O Ti O Ti O O O Na Ti Na O O Na O Ti O Na", "tags": "011110101110101011011100011100110011010010000101001111111101111000100001212211212121211222211211112122212211112111122122121122222212211212112121111111111111111111", "positions_angstrom": [[6.169, 8.598, 8.693], [0.968, 10.446, 11.425], [9.795, 3.197, 9.819], [9.994, 9.958, 10.982], [1.026, 4.466, 15.217], [3.147, 6.063, 6.934], [3.07, 6.605, 11.428], [7.966, 6.501, 6.191], [5.583, 7.81, 9.984], [6.504, 0.161, 15.472], [0.932, 2.864, 15.403], [3.481, 0.656, 8.354], [6.708, 4.042, 13.602], [1.668, 5.991, 7.624], [9.838, 8.092, 14.697], [1.436, 3.488, 6.325], [2.537, 5.844, 20.005], [1.401, 1.194, 12.355], [7.749, 8.847, 8.885], [2.336, 0.696, 15.932], [5.01, 1.158, 10.378], [0.492, 7.188, 11.755], [9.06, 3.06, 6.671], [9.16, 4.525, 7.315], [2.323, 1.757, 8.542], [10.377, 3.771, 11.232], [5.577, 4.524, 12.546], [1.556, 6.391, 10.826], [2.502, 4.258, 5.312], [5.231, 5.897, 5.534], [8.786, 7.865, 9.586], [2.616, 4.752, 15.079], [0.892, 1.212, 9.063], [1.892, 6.64, 9.104], [6.35, 7.101, 11.288], [0.914, 1.268, 15.396], [6.396, 6.218, 6.678], [3.909, 6.908, 12.893], [6.425, 4.864, 7.615], [9.197, 1.808, 7.704], [9.206, 9.404, 12.284], [5.918, 7.503, 7.534], [6.14, 3.351, 7.038], [2.119, 2.193, 6.989], [5.834, 2.175, 8.108], [2.987, 2.709, 9.749], [3.899, 4.96, 5.962], [5.386, 7.658, 12.472], [10.445, 3.09, 5.73], [4.702, 3.563, 6.289], [4.476, 5.418, 13.319], [2.992, 1.449, 12.147], [1.023, 4.859, 10.843], [0.636, 2.548, 11.973], [6.123, 5.48, 11.281], [3.925, 2.189, 11.041], [4.76, 3.363, 11.736], [9.184, 0.67, 10.227], [7.493, 2.953, 6.156], [4.0, 1.111, 17.896], [7.956, 7.337, 10.917], [10.087, 8.746, 9.904], [0.874, 0.786, 13.832], [9.209, 6.753, 8.522], [0.376, 6.528, 6.704], [5.028, 0.92, 8.772], [6.747, 1.281, 14.353], [9.854, 1.72, 9.187], [5.696, 10.062, 8.272], [9.309, 6.097, 7.074], [1.32, 4.409, 7.685], [3.853, 1.093, 16.27], [7.371, 10.169, 21.87], [8.244, 6.529, 13.341], [2.117, 2.434, 23.636], [5.621, 3.805, 22.161], [2.045, 3.146, 19.981], [8.632, 5.784, 15.844], [3.873, 6.389, 23.263], [0.202, 3.427, 18.106], [2.121, 3.804, 22.163], [3.6, 7.47, 19.351], [9.12, 9.056, 22.163], [4.198, 8.857, 17.99], [5.624, 5.244, 23.687], [9.23, 4.862, 17.585], [1.699, 5.003, 18.486], [7.369, 7.644, 21.679], [0.373, 6.39, 23.263], [0.368, 7.642, 21.679], [9.121, 7.685, 23.636], [5.758, 9.044, 20.063], [9.423, 10.333, 17.859], [5.623, 10.494, 23.686], [0.115, 2.179, 19.608], [7.489, 9.423, 15.274], [7.42, 9.183, 18.01], [10.345, 5.867, 19.06], [2.118, 7.684, 23.638], [0.544, 0.4, 18.79], [2.12, 9.054, 22.165], [7.373, 6.39, 23.262], [3.866, 7.642, 21.68], [6.288, 7.304, 16.304], [0.371, 1.141, 23.261], [0.371, 10.168, 21.873], [0.457, 7.778, 19.386], [7.902, 6.426, 18.153], [9.916, 8.382, 17.485], [10.113, 0.636, 16.123], [0.367, 2.392, 21.677], [7.621, 3.555, 17.694], [8.675, 1.179, 19.174], [8.325, 7.748, 16.209], [7.315, 7.8, 19.581], [9.121, 10.494, 23.687], [3.864, 2.392, 21.677], [6.879, 2.925, 15.597], [0.373, 4.92, 21.874], [2.122, 10.493, 23.687], [0.622, 5.278, 16.573], [5.618, 2.435, 23.632], [1.906, 7.168, 18.039], [3.995, 2.528, 19.482], [2.124, 5.242, 23.688], [3.871, 1.141, 23.261], [9.118, 2.435, 23.632], [3.871, 4.919, 21.873], [5.619, 7.685, 23.635], [9.121, 3.806, 22.161], [3.238, 3.638, 17.82], [7.372, 1.142, 23.259], [3.87, 10.168, 21.873], [9.035, 3.564, 20.089], [4.881, 10.359, 15.755], [5.62, 9.056, 22.162], [7.305, 2.612, 19.514], [7.366, 2.394, 21.676], [8.699, 3.344, 15.096], [5.586, 10.174, 18.36], [9.122, 5.244, 23.687], [9.164, 8.715, 20.001], [7.372, 4.921, 21.871], [2.118, 8.734, 20.087], [4.069, 5.952, 17.249], [3.093, 7.632, 14.003], [5.964, 6.012, 17.424], [5.795, 4.557, 16.166], [8.746, 4.777, 13.855], [6.818, 1.04, 16.857], [5.608, 6.632, 19.208], [5.527, 3.726, 19.935], [1.336, 7.533, 15.742], [3.928, 4.337, 16.249], [4.219, 8.109, 15.834], [5.715, 1.248, 19.633], [4.442, 2.476, 15.666], [8.929, 0.338, 13.997], [0.128, 5.052, 14.021], [9.602, 7.662, 12.992], [9.123, 4.221, 12.117], [4.293, 5.886, 9.481]]}, "structure_after_r2SCAN": {"cell_angstrom": [10.5, 10.5, 29.0], "elements": "Si O O Si Si O O O O Si O O O Si O Si O Si O O O O Si O Si Si Si Si O O Si O O O Si Si Si Si O O O O Si O O O Si O O O O O O O O Si O O O O O O O O O Si O Si O Si O Si O O O Hf O O Hf O Hf Hf Hf O O Hf Hf O Hf O O O Hf O Hf O O O O O Hf Hf O O Hf O Hf O O O O O O Hf Hf O O Hf O O O O O Hf O Hf O O O Hf O Hf O O O Hf Hf O O Hf O O O O O O Ti O Ti O O O Na Ti Na O O Na O Ti O Na", "tags": "011110101110101011011100011100110011010010000101001111111101111000100001212211212121211222211211112122212211112111122122121122222212211212112121111111111111111111", "positions_angstrom": [[6.169, 8.598, 8.693], [1.048, 10.46, 11.337], [9.831, 3.216, 9.77], [10.065, 9.963, 10.928], [1.165, 4.531, 15.047], [3.147, 6.063, 6.934], [3.166, 6.556, 11.39], [7.966, 6.501, 6.191], [5.603, 7.81, 9.98], [6.701, 0.214, 15.278], [1.035, 2.927, 15.194], [3.481, 0.656, 8.354], [6.836, 4.078, 13.498], [1.668, 5.991, 7.624], [10.073, 8.141, 14.619], [1.436, 3.488, 6.325], [2.801, 5.936, 19.795], [1.452, 1.211, 12.281], [7.749, 8.847, 8.885], [2.524, 0.826, 15.77], [5.03, 1.165, 10.37], [0.591, 7.227, 11.667], [9.06, 3.06, 6.671], [9.16, 4.525, 7.315], [2.323, 1.757, 8.542], [10.425, 3.796, 11.178], [5.686, 4.547, 12.478], [1.638, 6.373, 10.804], [2.502, 4.258, 5.312], [5.231, 5.897, 5.534], [8.819, 7.892, 9.566], [2.748, 4.777, 14.871], [0.892, 1.212, 9.063], [1.892, 6.64, 9.104], [6.418, 7.125, 11.264], [1.062, 1.336, 15.282], [6.396, 6.218, 6.678], [4.0, 6.909, 12.843], [6.425, 4.864, 7.615], [9.197, 1.808, 7.704], [9.307, 9.412, 12.236], [5.918, 7.503, 7.534], [6.14, 3.351, 7.038], [2.119, 2.193, 6.989], [5.834, 2.175, 8.108], [3.027, 2.736, 9.704], [3.899, 4.96, 5.962], [5.468, 7.676, 12.451], [10.445, 3.09, 5.73], [4.702, 3.563, 6.289], [4.616, 5.444, 13.291], [3.031, 1.523, 12.109], [1.12, 4.838, 10.82], [0.617, 2.53, 11.92], [6.202, 5.506, 11.216], [3.973, 2.236, 11.005], [4.828, 3.419, 11.654], [9.202, 0.674, 10.228], [7.493, 2.953, 6.156], [4.223, 1.231, 17.69], [8.007, 7.367, 10.892], [10.128, 8.783, 9.817], [0.976, 0.763, 13.752], [9.209, 6.753, 8.522], [0.376, 6.528, 6.704], [5.028, 0.92, 8.772], [6.965, 1.35, 14.186], [9.854, 1.72, 9.187], [5.696, 10.062, 8.272], [9.309, 6.097, 7.074], [1.32, 4.409, 7.685], [4.058, 1.195, 16.068], [7.566, 10.297, 21.669], [8.342, 6.642, 13.323], [2.312, 2.561, 23.435], [5.816, 3.933, 21.96], [2.238, 3.273, 19.77], [8.806, 5.818, 15.72], [4.068, 6.516, 23.062], [0.408, 3.482, 17.906], [2.315, 3.931, 21.962], [3.787, 7.615, 19.185], [9.315, 9.183, 21.962], [4.392, 8.972, 17.784], [5.818, 5.371, 23.486], [9.423, 4.914, 17.471], [1.904, 5.099, 18.309], [7.564, 7.771, 21.478], [0.568, 6.518, 23.062], [0.563, 7.77, 21.478], [9.315, 7.812, 23.435], [5.94, 9.144, 19.869], [9.598, 10.392, 17.762], [5.817, 10.621, 23.485], [0.309, 2.265, 19.422], [7.696, 9.482, 15.09], [7.596, 9.248, 17.82], [10.564, 5.956, 18.898], [2.312, 7.811, 23.437], [0.732, 0.469, 18.654], [2.315, 9.182, 21.964], [7.567, 6.518, 23.061], [4.06, 7.77, 21.479], [6.484, 7.388, 16.09], [0.566, 1.268, 23.06], [0.565, 10.296, 21.672], [0.649, 7.877, 19.189], [8.079, 6.498, 17.988], [10.106, 8.45, 17.331], [10.278, 0.714, 16.032], [0.562, 2.519, 21.476], [7.833, 3.577, 17.502], [8.86, 1.277, 19.02], [8.52, 7.808, 16.055], [7.496, 7.893, 19.391], [9.315, 10.621, 23.486], [4.059, 2.519, 21.476], [7.056, 2.966, 15.484], [0.567, 5.047, 21.672], [2.316, 10.62, 23.486], [0.792, 5.347, 16.407], [5.813, 2.563, 23.431], [2.108, 7.259, 17.867], [4.2, 2.653, 19.276], [2.318, 5.37, 23.487], [4.066, 1.269, 23.06], [9.313, 2.563, 23.431], [4.066, 5.046, 21.672], [5.813, 7.812, 23.434], [9.316, 3.933, 21.96], [3.472, 3.767, 17.607], [7.566, 1.269, 23.058], [4.065, 10.295, 21.672], [9.225, 3.7, 19.866], [5.066, 10.452, 15.54], [5.815, 9.183, 21.961], [7.496, 2.708, 19.341], [7.561, 2.522, 21.475], [8.868, 3.388, 14.927], [5.778, 10.276, 18.177], [9.317, 5.371, 23.486], [9.345, 8.848, 19.794], [7.566, 5.048, 21.67], [2.304, 8.858, 19.89], [4.246, 6.091, 16.922], [3.169, 7.658, 13.92], [6.119, 6.125, 17.224], [6.002, 4.615, 16.05], [8.868, 4.855, 13.786], [7.006, 1.076, 16.682], [5.773, 6.751, 18.992], [5.723, 3.847, 19.718], [1.556, 7.602, 15.632], [4.12, 4.447, 16.014], [4.424, 8.227, 15.64], [5.901, 1.356, 19.451], [4.652, 2.568, 15.449], [9.104, 0.445, 13.874], [0.252, 5.137, 13.865], [9.748, 7.696, 12.955], [9.184, 4.345, 12.007], [4.371, 5.819, 9.515]]}, "run_times": ["melt and quench of 2 cells with the learned potential PET-MAD, 64 runs (162 atoms): 1,758 to 5,861 s each on 4 vCPUs (AMD EPYC, Intel Xeon).", "r²SCAN relaxation, 127 runs (162 atoms): 90 to 885 s each on 16 vCPUs (AMD EPYC, Intel Xeon).", "HSE06 single point, 4 runs (162 atoms): 445 to 780 s each on 16 vCPUs (AMD EPYC, Intel Xeon)."]}